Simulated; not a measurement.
{"formula": "Ba2GeSb4S10", "space_group": "P4_2/mbc", "property": "point defect", "of": {"defect": "Ba on Sb's site", "site": ["Sb", "8h", 0.039, 0.845, 0]}, "method": {"name": "HSE06 supercell at one k-point, with the atoms held where r²SCAN+rVV10 left them after a search in PBEsol, and corrected for its size", "program": "VASP 6.6.1, with our DFT code for the band gap and the permittivities, and pydefect 0.10.1 for the correction"}, "notes": ["Charges from +1 to −1 were calculated, in a supercell of 68 atoms whose images lie 11.4 Å apart. There, at one mean-value k-point, away from Γ, VASP relaxed eleven defect structures with PBEsol, and then, with r²SCAN+rVV10, the best at each charge that the defect held. A relaxation stops, often at its first step in the second functional, once it is predicted to gain under 4 meV more in the first or 8 meV in the second, and that gain is counted. One that runs out of steps may have up to 50 meV left. The size correction (after Kumagai and Oba) uses a static permittivity of 18 to 26 by axis. Of two sites it is on the one that is lowest at a charge of −1, by 0.06 eV in PBEsol. Its other charges were started only there, and on another site its levels may differ.", "VASP then ran HSE06 on four of the defect's structures and on the perfect cell, with the atoms held. Those are the states that were stable in r²SCAN or might become so, and the hybrid hasn't tested any other charge. The valence-band top is the perfect cell's highest level, moved by r²SCAN's step from its k-point to the true top, and the gap of 1.9 eV is HSE06's by our DFT code. These values leave out spin–orbit coupling, which hardly changes the ground state's gap.", "This Ba has no valence electron left to give once the defect's charge is −1, so at +1 the further holes are on the host's atoms. Only the nearest neighbours are listed, so longer bonds may be left out.", "The remaining notes are on the crystal's structure and ground state.", "The gap in r²SCAN+rVV10 is typically 20 to 30% too narrow, by our tests."], "structure": {"cell": {"a": 11.393, "c": 13.569}, "sites": [["Ba", "8g", 0.2334, 0.7334, 0.25], ["Ge", "4b", 0, 0, 0.25], ["Sb", "8h", 0.039, 0.845, 0], ["Sb", "8h", 0.1309, 0.4126, 0], ["S", "8h", 0.2306, 0.7437, 0], ["S", "16i", 0.0192, 0.1531, 0.3492], ["S", "16i", 0.021, 0.3185, 0.1335]], "relaxed_in": "r²SCAN+rVV10", "starting_structure": "a measured one from the Crystallography Open Database"}, "values": {"host_band_gap_eV": 1.85, "stable_charges": [1, -1], "transition_levels": [{"charges": "+1/-1", "above_valence_band_eV": 0.4, "below_conduction_band_eV": 1.46}]}, "ground_state": {"method": "r²SCAN+rVV10", "program": "our DFT code", "energy_above_hull_meV_per_atom": 0, "magnetic_order": "none"}, "notes_on_the_results": {"notes": ["As the Fermi level rises through the gap, the defect's charge goes from +1 to −1. (+1/−1) lies 0.40 eV above the valence-band top and 1.46 eV below the conduction-band bottom. It takes more than one electron at once (negative U), and there the charge 0 lies 0.37 eV higher by a hydrogen-like estimate.", "Counting from the valence-band top, the study from r²SCAN+rVV10's energies, in the same gap, has (+1/−1) at 0.32 eV.", "At a charge of −1, it has 8 S at 3.14 to 3.30 Å, 2 Sb at 3.48 to 3.68 Å and 2 Ge at 3.77 Å, where Sb had 5 S at 2.47 to 2.88 Å, 2 Sb at 3.52 to 3.64 Å and 2 Ge at 3.85 Å, and lies 0.5 Å off the site. At a charge of +1, it has 8 S at 3.08 to 3.27 Å, 2 Sb at 3.48 to 3.72 Å and 1 Ge at 3.67 Å, where Sb had 5 S at 2.47 to 2.88 Å, 2 Sb at 3.52 to 3.64 Å and 1 Ge at 3.85 Å, and lies 0.8 Å off the site, and one S atom has moved 1.2 Å off its site, and two S have formed a bond of 2.09 Å."], "on_the_method": {"known_error": "This sort of defect wasn't checked systematically, but donors' levels deeper than 0.1 eV were 0.3 eV from measured ones on average, and anion vacancies' 0.5 eV."}}, "run_times": {"this_property": ["Our DFT code, r²SCAN single point, 2 runs (68 atoms): 13 s (8 k-points) and 27 s (36 k-points) on 16 vCPUs (AMD EPYC).", "Our DFT code, r²SCAN single point with band energies, 3 runs (68 atoms): from 19 s (8 k-points, bands at 3 k-points) to 44 s (8 k-points, bands at 21 k-points) on 16 vCPUs (AMD EPYC), summing to 94 s.", "Our DFT code, HSE06 single point (68 atoms, 2 k-points): 6.5 min on 32 vCPUs (AMD EPYC).", "Our DFT code, r²SCAN DFPT Γ-point phonons, permittivity and Born charges with their ground state (68 atoms, 3×3×3 k-mesh, further k-points of its own for the field's response): 12 min on 16 vCPUs (AMD EPYC).", "pydefect, finite-size charge corrections, 17 runs: 2 to 4 s each on 4 vCPUs, summing to 42 s.", "Its runs, timed or not, include those on the perfect crystal, and the semilocal search for the defect's structures."]}}